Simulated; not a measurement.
{"conductor": "NiSi (MnP type)", "space_group": "Pnma (62)", "shape": "a free-standing (001) film with both faces ending in Si that, as cut, lies 0.59 Å above the next layer, of Ni", "atoms_in_the_bare_cut's_repeat": "Ni22Si22", "nominal_thickness_nm_at_r²SCAN's_lattice": 3.06, "series": ["The (001) films of NiSi (MnP type) with both faces ending in Si that, as cut, lies 0.59 Å above the next layer, of Ni", "Conductors' bare films of about 3 nm in thickness"], "about": "The ballistic conductance counts the channels that are open along the current, with the atoms at rest. It's the most that this perfect periodic structure could pass, with ideal contacts, and isn't a resistivity: a real line conducts far less once it's longer than a mean free path, and roughness can scatter its surface's states most.", "method": "Plane-wave PAW DFT in VASP, in r²SCAN, PBEsol and RPBE, at 450 eV, with the datasets Si and Ni, about 15 Å of vacuum and no dipole correction. The structure is r²SCAN's, and in PBEsol and RPBE it's scaled evenly to that method's own bulk volume, without being relaxed again. The self-consistent run, which gives the work function, has a Gaussian smearing of 0.06 eV, and k-points that span 60 Å or more. In its fixed potential we took the bands and their slopes at 126 k-points in r²SCAN. Our own script then continued each level linearly across its cell of that mesh, found the chemical potential at 300 K, and averaged the number of open channels over the electrons' energies. The bulk's values are calculated likewise, along the same direction. The nominal thickness is that of a layer that holds the conductor's atoms at the bulk's mean volume for an atom. The excess energy is at 0 K, over as much of the bulk crystal as its atoms make. 1 fΩ m² is 10⁻¹⁵ Ω m², and one quantum is 77.5 µS.", "structure_found_by": "It's a flat cut through the crystal. It keeps r²SCAN's bulk lattice along its plane, in the shortest repeat. PBEsol relaxed all its atoms, both as cut and from a shaken start with no symmetry. The shaken one ended no lower, to within 12 meV, so r²SCAN then relaxed the other. Longer repeats and other packings weren't searched, so it needn't be the lowest form, and a real film might reconstruct or break up. r²SCAN's relaxation has 0.1 eV of smearing, and k-points that span 40 Å or more. With those it also tried a start with parallel moments and one with mixed signs. No moment of 0.1 μB stayed that lowers the cell by 3 meV. r²SCAN's final run at that structure had no spin and a conductance along [010] of 0.51 per fΩ m². Another start ended 8 meV lower, with a largest moment of 0.06 μB and a conductance along [010] of 0.507 per fΩ m². We then relaxed it once more, from that other start, with the final run's settings, and with each stage taking the last one's density. It then lay 8 meV below the first of those two states. The results are all at this last structure, where the other methods have no spin. Another magnetic order may be lower still.", "tests": "Our sums gave free electrons' exact conductance within 1% in one, two and three dimensions, but they can miscount at a node or a small gap, usually upwards, unless the mesh there is very fine. Several metals' bulk conductances are within about 1% of those that a second code, our DFT code, gave by another method, and CoSi's and CuAl2's within 3%. A finer mesh moved most tested bulks' by at most about 1%. In seven films, of Cu, Ru, Mo, NiAl, MoP, CoSi and NbAs, a cutoff of 600 eV, 5 Å more vacuum, denser k-points or a finer mesh for the bands moved r²SCAN's conductance by at most 1.1%, its excess energy by 0.4% and its work function by 0.03 eV (0.7%). ", "lab_check": "The conductance hasn't been checked against measurements. The work functions missed our check, on 24 clean faces of ten elements, in films of 1.5 nm or more, against Derry, Kern and Worth's recommended values (as arXiv:1902.07811 quotes them). On average r²SCAN's were 0.28 eV (5.9%) off, PBEsol's 0.20 eV (4.2%) and RPBE's 0.41 eV (8.7%), mostly too low, where our mark was 5%. Their changes between faces were 38 to 43% off, against a mark of 35%, though about 89% had the right sign.", "doubts": ["Some of these results are doubtful; see the notes after them."], "results": {"r²SCAN": {"ballistic_conductance_along": {"[010]": {"in_quanta_of_2e2_over_h_per_nm_of_width": 20.0, "per_area_of_the_cross_section_per_fOhm_m2": 0.506, "the_bulk's_per_fOhm_m2": 0.566, "over_the_bulk's": 0.894, "quanta_with_the_chemical_potential_shifted_by_eV": {"-0.2": 19.8, "-0.1": 20.5, "+0.1": 20.3, "+0.2": 20.7}, "percent_in_the_up_spin": 51, "conductivity_over_the_bulk's_if_all_states_had_one_lifetime": 0.79}, "[100]": {"in_quanta_of_2e2_over_h_per_nm_of_width": 21.1, "per_area_of_the_cross_section_per_fOhm_m2": 0.533, "the_bulk's_per_fOhm_m2": 0.647, "over_the_bulk's": 0.824, "quanta_with_the_chemical_potential_shifted_by_eV": {"-0.2": 19.1, "-0.1": 20.3, "+0.1": 22.6, "+0.2": 24.9}, "percent_in_the_up_spin": 49, "conductivity_over_the_bulk's_if_all_states_had_one_lifetime": 0.706}}, "density_of_states_at_the_chemical_potential_per_eV_and_atom_of_the_conductor": 0.275, "the_bulk's_density_of_states": 0.248, "work_function_eV": 4.54, "excess_energy_eV_per_atom": 0.099, "excess_energy_per_nominal_surface_J_m2": 2.05, "moments_in_the_atoms'_spheres_muB": {"least": 0.0, "most": 0.06, "sum": 0.3}}, "PBEsol": {"lengths_scaled_by": 0.9976, "ballistic_conductance_along": {"[010]": {"in_quanta_of_2e2_over_h_per_nm_of_width": 20.6, "per_area_of_the_cross_section_per_fOhm_m2": 0.521, "the_bulk's_per_fOhm_m2": 0.577, "over_the_bulk's": 0.903, "quanta_with_the_chemical_potential_shifted_by_eV": {"-0.2": 19.0, "-0.1": 20.1, "+0.1": 20.5, "+0.2": 20.7}, "conductivity_over_the_bulk's_if_all_states_had_one_lifetime": 0.776}, "[100]": {"in_quanta_of_2e2_over_h_per_nm_of_width": 21.5, "per_area_of_the_cross_section_per_fOhm_m2": 0.545, "the_bulk's_per_fOhm_m2": 0.654, "over_the_bulk's": 0.833, "quanta_with_the_chemical_potential_shifted_by_eV": {"-0.2": 19.2, "-0.1": 20.9, "+0.1": 22.2, "+0.2": 25.0}, "conductivity_over_the_bulk's_if_all_states_had_one_lifetime": 0.695}}, "density_of_states_at_the_chemical_potential_per_eV_and_atom_of_the_conductor": 0.333, "the_bulk's_density_of_states": 0.258, "work_function_eV": 4.55, "excess_energy_eV_per_atom": 0.104, "excess_energy_per_nominal_surface_J_m2": 2.16}, "RPBE": {"lengths_scaled_by": 1.0158, "ballistic_conductance_along": {"[010]": {"in_quanta_of_2e2_over_h_per_nm_of_width": 20.5, "per_area_of_the_cross_section_per_fOhm_m2": 0.511, "the_bulk's_per_fOhm_m2": 0.563, "over_the_bulk's": 0.907, "quanta_with_the_chemical_potential_shifted_by_eV": {"-0.2": 18.8, "-0.1": 19.9, "+0.1": 20.2, "+0.2": 20.5}, "conductivity_over_the_bulk's_if_all_states_had_one_lifetime": 0.769}, "[100]": {"in_quanta_of_2e2_over_h_per_nm_of_width": 21.0, "per_area_of_the_cross_section_per_fOhm_m2": 0.523, "the_bulk's_per_fOhm_m2": 0.637, "over_the_bulk's": 0.821, "quanta_with_the_chemical_potential_shifted_by_eV": {"-0.2": 18.9, "-0.1": 20.4, "+0.1": 21.8, "+0.2": 24.4}, "conductivity_over_the_bulk's_if_all_states_had_one_lifetime": 0.685}}, "density_of_states_at_the_chemical_potential_per_eV_and_atom_of_the_conductor": 0.349, "the_bulk's_density_of_states": 0.276, "work_function_eV": 4.42, "excess_energy_eV_per_atom": 0.083, "excess_energy_per_nominal_surface_J_m2": 1.67}}, "agreement_on_the_conductance_per_area": {"[010]": {"range_across_methods_as_percent_of_their_mean": 3, "it_is": "below the bulk's in every method"}, "[100]": {"range_across_methods_as_percent_of_their_mean": 4, "it_is": "below the bulk's in every method"}}, "inside_the_film": {"about": "In r²SCAN. The shares of the conductance along [010] weigh each state by its projections on the atoms' spheres, which favour d orbitals.", "layers": 44, "spacings_of_the_top_layers_in_the_bulk_and_here_A": [[0.588, 0.466], [0.681, 0.631], [0.588, 0.496]], "percent_of_the_conductance_by_layer_from_the_top": [["Si", 1.7], ["Ni", 4.7], ["Ni", 3.5], ["Si", 0.9], ["Si", 0.9], ["Ni", 3.6], ["Ni", 3.6], ["Si", 0.9], ["Si", 0.8], ["Ni", 3.3], ["Ni", 3.5], ["Si", 0.8], ["Si", 0.9], ["Ni", 3.6], ["Ni", 3.5], ["Si", 0.9], ["Si", 0.9], ["Ni", 3.4], ["Ni", 3.4], ["Si", 0.9], ["Si", 0.9], ["Ni", 3.5], ["Ni", 3.5], ["Si", 0.9], ["Si", 0.9], ["Ni", 3.4], ["Ni", 3.4], ["Si", 0.9], ["Si", 0.9], ["Ni", 3.5], ["Ni", 3.6], ["Si", 0.9], ["Si", 0.8], ["Ni", 3.4], ["Ni", 3.3], ["Si", 0.8], ["Si", 0.9], ["Ni", 3.6], ["Ni", 3.6], ["Si", 0.9], ["Si", 0.9], ["Ni", 3.5], ["Ni", 4.7], ["Si", 1.7]], "surface_states": {"about": "States with over three quarters of their weight within 5 Å of the outermost atoms. We haven't tested which of them are topological.", "percent_of_the_conductance": 5, "percent_of_the_atoms_that_lie_there": 36}}, "structure_in_r²SCAN": {"repeat_A": [[3.3378, 0.0, 0.0], [0.0, 5.1166, 0.0]], "currents'_directions": {"[010]": [1.0, 0.0, 0.0], "[100]": [0.0, -1.0, 0.0]}, "atoms_A": [["Si", 2.503, -1.598, 7.7], ["Ni", 4.172, -0.109, 8.167], ["Ni", 4.172, -2.609, 8.798], ["Si", 2.503, -4.185, 9.294], ["Si", 4.172, -0.93, 10.301], ["Ni", 2.503, -2.524, 10.881], ["Ni", 2.503, 0.045, 11.55], ["Si", 4.172, -3.472, 12.14], ["Si", 2.503, -1.638, 13.066], ["Ni", 4.172, -0.035, 13.662], ["Ni", 4.172, -2.594, 14.34], ["Si", 2.503, -4.197, 14.928], ["Si", 4.172, -0.911, 15.853], ["Ni", 2.503, -2.516, 16.449], ["Ni", 2.503, 0.041, 17.126], ["Si", 4.172, -3.473, 17.715], ["Si", 2.503, -1.641, 18.642], ["Ni", 4.172, -0.04, 19.227], ["Ni", 4.172, -2.598, 19.913], ["Si", 2.503, -4.2, 20.496], ["Si", 4.172, -0.913, 21.422], ["Ni", 2.503, -2.517, 22.011], ["Ni", 2.503, 0.042, 22.689], ["Si", 4.172, -3.471, 23.278], ["Si", 2.503, -1.641, 24.204], ["Ni", 4.172, -0.04, 24.787], ["Ni", 4.172, -2.598, 25.473], ["Si", 2.503, -4.2, 26.058], ["Si", 4.172, -0.914, 26.985], ["Ni", 2.503, -2.518, 27.574], ["Ni", 2.503, 0.042, 28.251], ["Si", 4.172, -3.47, 28.847], ["Si", 2.503, -1.639, 29.772], ["Ni", 4.172, -0.036, 30.36], ["Ni", 4.172, -2.593, 31.038], ["Si", 2.503, -4.196, 31.634], ["Si", 4.172, -0.914, 32.56], ["Ni", 2.503, -2.514, 33.15], ["Ni", 2.503, 0.035, 33.819], ["Si", 4.172, -3.488, 34.399], ["Si", 2.503, -1.627, 35.406], ["Ni", 4.172, -0.051, 35.902], ["Ni", 4.172, -2.668, 36.533], ["Si", 2.503, -4.156, 37.0]]}, "notes_on_the_results": {"doubts": ["It has moments in r²SCAN, unlike the bulk in these runs. r²SCAN tends to overestimate a metal's moments, so they may be too large or spurious.", "Only r²SCAN's values are of a state with spin, as the other methods' final runs have none, which is part of their spread.", "In r²SCAN two starts ended in different states of the spins, and this is the lowest that we found."]}, "run_times": ["r²SCAN relaxation of a bulk crystal, in VASP, 2 runs (8 atoms): 88 to 351 s each on 16 vCPUs (AMD EPYC).", "r²SCAN bands of a bulk crystal, in VASP (8 atoms): 718 s on 32 vCPUs (AMD EPYC).", "PBEsol relaxation of a bulk crystal, in VASP, which ended unfinished (8 atoms): 273 s on 16 vCPUs (AMD EPYC).", "PBEsol relaxation of a bulk crystal, in VASP (8 atoms): 122 s on 16 vCPUs (AMD EPYC).", "PBEsol bands of a bulk crystal, in VASP (8 atoms): 364 s on 32 vCPUs (AMD EPYC).", "RPBE relaxation of a bulk crystal, in VASP, which ended unfinished (8 atoms): 314 s on 16 vCPUs (AMD EPYC).", "RPBE relaxation of a bulk crystal, in VASP (8 atoms): 87 s on 16 vCPUs (AMD EPYC).", "RPBE bands of a bulk crystal, in VASP (8 atoms): 421 s on 32 vCPUs (AMD EPYC).", "PBEsol relaxation of a film, in VASP, 2 runs (44 atoms): 2,877 to 3,160 s each on 32 vCPUs (AMD EPYC, Intel Xeon).", "r²SCAN relaxation of a film, in VASP (44 atoms): 7,173 s on 32 vCPUs (AMD EPYC).", "r²SCAN single point of a film, in VASP, 5 runs (44 atoms): 4,474 to 17,117 s each on 32 vCPUs (AMD EPYC, Intel Xeon).", "r²SCAN bands of a film, in VASP, 2 runs (44 atoms): 8,022 to 28,890 s each on 32 vCPUs (AMD EPYC, Intel Xeon).", "r²SCAN single point of a bulk crystal, in VASP (8 atoms): 356 s on 16 vCPUs (Intel Xeon).", "PBEsol bands of a film, in VASP, 2 runs (44 atoms): 2,774 to 4,373 s each on 32 vCPUs (AMD EPYC).", "PBEsol single point of a bulk crystal, in VASP (8 atoms): 287 s on 16 vCPUs (Intel Xeon).", "RPBE bands of a film, in VASP, 2 runs (44 atoms): 4,559 to 6,385 s each on 32 vCPUs (AMD EPYC).", "RPBE single point of a bulk crystal, in VASP (8 atoms): 151 s on 16 vCPUs (AMD EPYC).", "r²SCAN relaxation and then bands of a film, in VASP (44 atoms): 29,364 s on 32 vCPUs (Intel Xeon)."]}